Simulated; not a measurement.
{"formula": "GaP", "space_group": "F-43m", "property": "the thermal expansion, the Grüneisen parameter, and the volume and bulk modulus when warm", "method": {"name": "quasi-harmonic phonons, starting from the crystal as relaxed in r²SCAN", "program": "The DFT code; the learned potential PET-OMAD; the learned potential PET-MAD; the learned potential PET-OMat", "settings": {"functional": "r2SCAN", "axes": false}, "run_in": "r²SCAN", "by_quantity": ["bulk modulus: r²SCAN, Reuss's bound at 300 K", "Grüneisen parameter, linear thermal expansion: r²SCAN, quasi-harmonic to first order, at 300 K", "heat capacity: r²SCAN, quasi-harmonic to first order, at constant pressure, with the electrons' part, if any, at 300 K", "mean linear thermal expansion: r²SCAN, quasi-harmonic to first order"], "in_general": "Phonons at a few wavevectors are calculated with the crystal pulled and pushed, after relaxing it in the chosen functional. Grüneisen's relation gives the expansion, at the volume of 0 K. Further anharmonicity and magnetic disorder are left out. For 50 simple crystals at 300 K, PBEsol and r²SCAN were typically 5–10% off measurement, and one time in ten a quarter off (Adachi, 2009; Corruccini and Gniewek, 1961; others). The DFT code gives the forces and stresses. Our own scripts take the compliance and the phonons by finite differences, and sum over the modes. Learned potentials, on structures that they relaxed, usually guide the choice of wavevectors and swelling.", "caveats": ["Learned potentials only chose its wavevectors and screened its stability.", "This first-order formula was chosen here over the full quasi-harmonic one because it matched measured expansions better, and this crystal may have been among those compared."]}, "caution": "Some of these results are doubtful; see the notes after them.", "structure": {"cell": {"a": 5.451}, "sites": [["Ga", "4a", 0, 0, 0], ["P", "4c", 0.25, 0.25, 0.25]], "relaxed_in": "r²SCAN", "starting_structure": "a measured one from the Crystallography Open Database"}, "values": {"mean_linear_thermal_expansion_at_300_K_by_r²SCAN_in_10⁻⁶/K": 5.2, "mean_linear_thermal_expansion_from_300_to_1000_K_by_r²SCAN_in_10⁻⁶/K": 6.1, "mean_Grüneisen_parameter_at_300_K_by_r²SCAN": 0.76, "thermal_pressure_coefficient_at_300_K_by_r²SCAN_in_MPa/K": 1.36, "Reuss_bulk_modulus_at_300_K_by_r²SCAN_in_GPa": "85.6 (and 87.9 at 0 K without vibrations)", "heat_capacity_at_constant_pressure_at_300_K_by_r²SCAN_in_J/(K·mol_of_atoms)": 21.8, "volume_at_300_K_with_vibrations_by_r²SCAN_in_Å³_per_atom": "20.39 (and 20.25 without them)", "mean_linear_thermal_expansion_at_300_K_in_the_full_quasi-harmonic_approximation_by_r²SCAN_in_10⁻⁶/K": 5.3, "share_of_the_positive_part_of_the_expansion_at_300_K_that_modes_with_a_negative_Grüneisen_parameter_cancel_by_r²SCAN_in_%": 7}, "notes_on_the_results": {"notes": ["Thermal expansion, quasi-harmonic to first order, in the DFT code with r²SCAN. The phonons are frozen waves at 6 special wavevectors, in supercells of up to 12 atoms, with the crystal pulled and pushed by up to 0.8%. The wavevectors were chosen by the learned potentials PET-OMAD and PET-MAD, which give 5.0 and 6.2 × 10⁻⁶/K for the mean coefficient, on structures that the potentials relaxed and DFT didn't. In our tests such a set typically missed a denser one's mean coefficient by 1%, and one time in ten by 4%.", "At 300 K the mean linear coefficient is 5.2 × 10⁻⁶/K. The mean coefficient is 1.4 at 100 K, 4.1 at 200 K, 5.7 at 400 K, 6.0 at 500 K, 6.2 at 700 K, 6.3 at 1000 K and 6.4 at 1300 K, and averages 6.1 from 300 to 1000 K. The modes and the stiffness are kept as at 0 K, so a real crystal's coefficient usually rises further when hot.", "At 300 K the coefficient is the mean Grüneisen parameter, 0.76, times the heat capacity, 1.77 J/(K cm³), over three times the bulk modulus, 86.4 GPa by Reuss's bound, all at the volume that zero-point motion gives at 0 K. The first two multiply to the thermal pressure coefficient, by which the pressure rises at fixed volume: 1.36 MPa/K. The full quasi-harmonic approximation, which lets the crystal soften as it swells and here, as a simplification, takes each frequency as a straight line in the strain, gives 5.3 × 10⁻⁶/K, and in insulators tends to overshoot.", "The lowest third of the modes, at 107 cm⁻¹ on average and with 79% of their kinetic energy on Ga, have a Grüneisen parameter of 0.00, and add 0.0 × 10⁻⁶/K to the mean coefficient. For the middle third (273 cm⁻¹, 52% on Ga) those are 1.14 and 2.6, and for the highest (370 cm⁻¹, 81% on P) 1.31 and 2.7. In our test, a finer set of wavevectors typically moved such a parameter by under 0.1, but by up to 0.4, and a frequency by up to 6%. Modes with a negative Grüneisen parameter cancel 7% of what the rest adds.", "Zero-point motion changes the static crystal's volume by +0.46%, and warming to 300 K by a further +0.24%, which makes 20.39 Å³ per atom. That takes the bulk modulus from the static crystal's 87.9 GPa to 85.6. The heat capacity at 300 K is 21.7 J/(K·mol of atoms) at constant volume, and 21.8 at constant pressure.", "The calculated modes' frequencies follow, in cm⁻¹ at the volume of 0 K, with each one's Grüneisen parameter under an even pressure in brackets. At q = (1/6, 1/6, 1/6), which stands for 7.4% of the zone: 2 × 54 (−0.03), 113 (1.15), 2 × 356 (1.27), 390 (1.04). At L, which stands for 3.7% of the zone: 2 × 85 (−0.85), 234 (0.87), 2 × 356 (1.39), 370 (1.24). At q = (1/2, 1/6, 1/6), which stands for 22.2% of the zone: 91 (−0.17), 105 (0.30), 175 (1.06), 352 (1.35), 355 (1.38), 386 (1.12). At q = (1/2, 1/2, 1/6), which stands for 22.2% of the zone: 96 (−0.37), 121 (0.31), 204 (1.00), 346 (1.32), 353 (1.40), 386 (1.25). At q = (5/6, 1/6, 1/6), which stands for 22.2% of the zone: 108 (−0.51), 129 (0.12), 228 (1.03), 344 (1.33), 355 (1.47), 383 (1.28). At q = (5/6, 1/2, 1/6), which stands for 22.2% of the zone: 118 (0.05), 144 (0.28), 212 (1.08), 333 (1.29), 356 (1.46), 390 (1.30). Here q is in the reciprocal axes of the conventional cell.", "In DFT the crystal is stable at the wavevectors that were calculated, near the volume that zero-point motion gives it, and hasn't been tested elsewhere. It is stable throughout the zone in the learned potentials PET-OMAD, PET-MAD and PET-OMat, on structures that the potentials relaxed and DFT didn't. Left out are defects, melting and other changes of phase, and any anharmonicity beyond the modes' shift with strain."], "on_the_method": {"caveats": ["The wavevectors were chosen by the learned potentials PET-OMAD and PET-MAD, which give 5.0 and 6.2 × 10⁻⁶/K for the mean coefficient, on structures that the potentials relaxed and DFT didn't. In our tests such a set typically missed a denser one's mean coefficient by 1%, and one time in ten by 4%.", "For the middle third (273 cm⁻¹, 52% on Ga) those are 1.14 and 2.6, and for the highest (370 cm⁻¹, 81% on P) 1.31 and 2.7. In our test, a finer set of wavevectors typically moved such a parameter by under 0.1, but by up to 0.4, and a frequency by up to 6%."]}}, "run_times": {"this_calculation": ["The learned potential PET-OMAD, relaxation, and quasi-harmonic phonons in supercells (2-atom unit cell): 24 s on 4 vCPUs (AMD EPYC).", "The learned potential PET-MAD, relaxation, and quasi-harmonic phonons in supercells (2-atom unit cell): 36 s on 4 vCPUs (AMD EPYC).", "The learned potential PET-OMat, relaxation, and quasi-harmonic phonons in supercells (2-atom unit cell): 27 s on 4 vCPUs (AMD EPYC).", "r²SCAN single point, 30 runs: from 1 s (2 atoms, 8×8×8 k-mesh) to 62 s (12 atoms, 108 k-points, 535 eV cutoff) on 4 vCPUs (Intel Xeon), summing to 14 min.", "r²SCAN single point, 14 runs (12 atoms): from 8 s (120 k-points) to 46 s (112 k-points) on 16 vCPUs (Intel Xeon), summing to 4.3 min.", "Together these used 2.2 vCPU-hours."]}}